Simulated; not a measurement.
{"formula": "CrMoSe2S2", "space_group": "P-6m2", "property": "magnetic ordering temperature, exchange couplings and magnons", "method": {"name": "r²SCAN linear response, with a classical Monte Carlo", "program": "The DFT code and UppASD 6.0.2", "known_error": "On insulators it came within a fifth of the measured ordering temperature for 10 of 16 in our first test, but within a quarter for only 3 of 11 in a second, where it gave 0.5 to 5 times the measured one."}, "notes": ["These values belong to the calculated collinear order, which may well not be the real one, and another order would have others.", "The spins are turned slightly, with all the electrons free to relax, and the energy is mapped on E = −Σ J e·e over pairs of unit vectors, so a positive J favours parallel spins.", "The response is on a k-mesh of 64 points, with 252 empty bands and a smearing of 0.05 eV.", "The model leaves out anisotropy, which can hold a collinear order against a small gain.", "The Curie–Weiss temperature is much rougher than an ordering temperature, and can have the wrong sign where couplings compete.", "A coupling's neighbours are the number of such pairs that an atom of its first site has, on average.", "With the same couplings, quantum spins S would have mean-field and Curie–Weiss temperatures (S + 1)/S times as large as these classical ones.", "For Cr, Mn, Fe and Ni, r²SCAN's couplings are about 1.1 to 1.7 times too strong (judging by Alaei et al., arXiv:2504.15764). Classical spins order too low, which partly hides that in the temperature.", "The remaining notes are on the crystal's structure and ground state.", "r²SCAN+rVV10 can choose the wrong magnetic order, or give one to a crystal that really has none."], "caution": "Some of these results are doubtful; see the notes after them.", "structure": {"cell": {"a": 3.221, "c": 12.692}, "sites": [["Cr", "1a", 0, 0, 0], ["Mo", "1d", "1/3", "2/3", 0.5], ["Se", "2h", "1/3", "2/3", 0.1254], ["S", "2g", 0, 0, 0.3786]], "relaxed_in": "r²SCAN+rVV10", "starting_structure": "a calculated one, made by putting other elements into a structure from the Materials Project or the Crystallography Open Database and relaxing it with the learned potential PET-OMat"}, "values": {"neel_temperature_K": null, "mean_field_temperature_K": null, "curie_weiss_temperature_K": -1330, "model_keeps_the_order": false, "magnon_bandwidth_meV": null, "mean_spins_with_what_they_induce_μB": {"Cr": 1.56}, "chief_couplings": [{"pair": "Cr–Cr", "distance_Å": 3.22, "neighbours": 2, "spins": "opposed", "J_meV": -89.7}, {"pair": "Cr–Cr", "distance_Å": 3.22, "neighbours": 4, "spins": "half opposed", "J_meV": -31.6}, {"pair": "Cr–Cr", "distance_Å": 5.59, "neighbours": 2, "spins": "opposed", "J_meV": -19.1}, {"pair": "Cr–Cr", "distance_Å": 5.59, "neighbours": 2, "spins": "parallel", "J_meV": -1.7}, {"pair": "Cr–Cr", "distance_Å": 6.43, "neighbours": 2, "spins": "opposed", "J_meV": 15.0}, {"pair": "Cr–Cr", "distance_Å": 6.43, "neighbours": 2, "spins": "opposed", "J_meV": -0.6}, {"pair": "Cr–Cr", "distance_Å": 6.46, "neighbours": 2, "spins": "parallel", "J_meV": -5.8}]}, "ground_state": {"method": "r²SCAN+rVV10", "program": "dft", "energy_above_hull_meV_per_atom": 89, "magnetic_order": "antiferromagnetic"}, "notes_on_the_results": {"notes": ["In this calculation it is an insulator. That is judged on a k-mesh, between whose points so narrow a gap may close.", "All of one atom's couplings add up to: Cr +202 meV. In such a sum each counts as positive where it favours this order. The model fades them out between 7 and 14 Å, and each sum is of the faded ones, though the chief couplings are given whole. Pairs that the crystal's symmetry relates have different couplings in this order, which no Heisenberg model on a rigid lattice would give. The couplings are therefore averaged, and then add up to: Cr +79.8 meV. In the model, parallel spins lie 212 meV per spin above this order, with the structure held.", "Cooled in UppASD, the model ends in a spiral or canted state, 28 meV per spin below this order. That gain is 41.6% of the cooled state's energy. In that state the Cr–Cr pairs at 3.22 Å that are opposed in this order have a mean cosine of 0.00, and the Cr–Cr pairs at 3.22 Å that are parallel in this order have a mean cosine of −1.00. That is for the averaged couplings. With those that were calculated, a small turn lowers this order's energy.", "In a classical Monte Carlo (UppASD) the cooled state orders at 168 K, against 529 K in mean field. Since that state isn't the collinear order that was calculated, neither of its temperatures is given as a value. Couplings from small turns may not hold so far from the calculated order, so they suggest only that turning some spins would lower it. In one direction its order has next to no stiffness, since its layers or chains are hardly coupled or since couplings cancel, and a lone layer or chain of such spins never quite orders. So the Monte Carlo's figure is only an estimate: the temperature at which the order spreads across the finite sample that was simulated, or across one of its layers. Whether and where the real crystal orders would depend on its anisotropy and on quantum fluctuations, which are left out.", "The remaining notes are on the crystal's structure and ground state.", "The crystal's relaxation moved far from the starting structure.", "The crystal's relaxation began in space group Amm2 with 6 atoms in the primitive cell, and ended within 0.03 Å of the higher symmetry of space group P-6m2.", "Calculated moments can open a gap as narrow as this crystal's in one that is really a metal, as r²SCAN's do in TaSe₂, though a real gap may also be wider."]}, "run_times": {"this_property": ["r²SCAN single point (24 atoms, 48 k-points, spin-polarised, light settings): 17 s on 16 vCPUs (AMD EPYC).", "r²SCAN single point with exchange couplings (24 atoms, 64 k-points, spin-polarised): 12 min on 16 vCPUs (AMD EPYC).", "UppASD, classical Heisenberg Monte Carlo temperature scan with the model's ground state (4 spins and 172 couplings per cell, supercells of some thousands of spins): 77 s on 16 vCPUs (AMD EPYC).", "Together these used 3.6 vCPU-hours."]}}